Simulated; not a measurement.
{"property": "capture of carriers at a defect's level", "host": "β-Ga₂O₃", "formula": "Ga2O3", "space_group": "C2/m", "defect": "Li on a site of Ga next to Sn on a site of Ga", "symbol": "Li_Ga–Sn_Ga", "level": "(0/-1)", "lies_on": "site 2 of Ga's 2 kinds (6 O at a mean 2.00 Å in the crystal) and site 2 of Ga's 2 kinds (6 O at a mean 2.00 Å in the crystal)", "series": ["Capture at the levels of Li_Ga–Sn_Ga in β-Ga₂O₃", "Capture at the (0/-1) level of Li_Ga in β-Ga₂O₃, alone and with a neighbouring defect", "Capture at the (0/-1) level of Sn_Ga in β-Ga₂O₃, alone and with a neighbouring defect"], "method": "Every value is calculated by DFT, and not measured, in our plane-wave PAW DFT code. Each is under its method's name: the screened hybrid HSE06; DD-r²SCAN, which is r²SCAN with a share of 1/ε∞ = 0.265 of unscreened exact exchange; the middle-range hybrid HISS; or plain r²SCAN, whose gap is too narrow. The cell has 170 sites, on r²SCAN's lattice, with one mean-value k-point and smooth cutoffs centred on 510 eV (HSE06 and HISS) and 540 eV (DD-r²SCAN and r²SCAN). Each charge's start came from a search of many sites, shapes and spins in r²SCAN and HSE06, on an earlier build. HSE06 relaxed those starts. To find two states that a downhill path joins, one charge's structure is then given the other charge and relaxed. Each method relaxed both states at those spins, and followed each along the line through the minima, with closed shells kept unpolarised. Lower electronic states were searched for at both minima's structures, and not at the other points. The points take a looser SCF tolerance than the default, which moved a test's energy by under 0.2 meV. Where the carrier leaves its orbital on the defect, the difference of the two curves is extended as a straight line. Levels have Kumagai and Oba's correction (Phys. Rev. B 89, 195205), and count from that method's own band edges. The ions beyond the cell are added, as a second vibration that a point charge displaces, to the relaxation energies, Huang–Rhys factors, light, barriers and cross-sections. Cross-sections follow Alkauskas, Yan and Van de Walle (Phys. Rev. B 90, 075202), on each method's anharmonic curves. All take HSE06's electron–phonon coupling with the bands within 26 meV of the edge, uncorrected for the cell's charge, and a point charge's Sommerfeld factor at HSE06's harmonic mean mass. That analysis is by our own code. There is no spin–orbit coupling, dispersion term, vibrational entropy or narrowing of the gap by vibrations.", "lab_check": {"result": "This kind missed most of the marks that were set before it was compared with measurements. Only its levels passed. The figures are HSE06's, mostly for Si, Ge and GaN, and no gate oxide or silicon nitride was checked.", "levels": "Passed in HSE06 and DD-r²SCAN, and missed in the other two. 55 of 57 were found, and missed by 0.13 eV on average (10% of the gap), and by up to 0.67. DD-r²SCAN's missed by 0.13, HISS's by 0.18 and r²SCAN's by 0.28. Differences within a host missed by 0.14 eV, which is 90% of their mean size, though those over 0.2 eV had the right sign in 93% of pairs. The only three in oxides (Ga₂O₃ and ZnO) were all about 0.4 eV too shallow (34 to 71% of their depth). HSE06's gaps of GaN and AlN are 8% too narrow, and the other hybrids' 5 to 16% too wide. Oxides' gaps may be further off.", "relaxation_energies": "Missed. 20 were too large by 0.17 eV on average (53% of the measured mean), as an offset and not a factor, and the other hybrids' were larger still. In GaN about 0.07 eV of that comes from how the measured ones are defined. Changes within a host were good to 28%, and those over 0.1 eV had the right sign in 96% of pairs. Ten phonon energies were 37% too low, largely as they leave out the ions beyond the cell.", "light": "Missed. All 16 energies were too low, by 0.45 eV on average (17%; DD-r²SCAN's missed by 12% and HISS's by 11%) and by up to 1.3 in ZnO, though changes over 0.2 eV within a host all had the right sign. Ten widths in GaN were within 11% on average, but their order was unreliable.", "cross_sections": "Missed badly. 30 of 44 got a value. The 16 that release under three times their relaxation energy were off by a median factor of 10, and by up to 10⁵. The other 14 were off by a median factor of about 6,000, and by up to 10¹⁰ or more, nearly all too low, as were all 7 at attractive centres.", "barriers": "Missed. The cross-sections' own had a value for only 11, which missed by 0.02 eV on average, or as much as their size. Of the 16 classical barriers on the curves, 8 were under 0.1 eV, and the rest were 0.12 to 2.3 eV. So a high barrier or a small cross-section here doesn't show that the real capture is slow."}, "known_error": "A random sample, of 69 levels of 25 defects, was repeated in HSE06 in a cell about twice as large, at one k-point. In gaps over 2 eV the levels moved by 0.3% of the gap on average, the relaxation energies by 1.5% of their mean and the barriers by 5% of theirs. In narrower gaps those were 1.3%, 7% and 27%, the last mostly in a few cases. Cross-sections typically moved under twofold, but at worst by over 10⁵ (in Ge). By the later, fuller set of those repeats, about one in nine distances between the minima, and one in seven Huang–Rhys factors, moved by 10% or more. Searching 26 crossings in all coordinates changed their barriers by about 20% of their mean, and lowered 5 by over 0.1 eV. In a small cell, VASP's HSE06 repeated 172 sums of the two relaxation energies to 0.3% of their mean in the wider gaps, and to 0.5% in the narrower. In one more it ended in another electronic state, and was 55% higher. A barrier that rests on an extended curve is rough. Searching 61 defects again, with three times the random moves, found a lower state at 7 of their 183 stable charges (4%).", "definitions": "Q is the mass-weighted distance along the straight line from the higher charge's minimum (x = 0) to the lower's (x = 1). A charge's relaxation energy is its energy at the other's structure above its own minimum. Its phonon energy is from the cell's curvature along Q about that minimum, and its Huang–Rhys factor counts the phonons in its relaxation. A barrier on the curves is the least classical energy at which the two states meet, with the carrier at its band's edge. Tunnelling or a crossing off the line can make a real activation energy far lower, and a repulsive centre's field adds to it. Marcus's is (released − λ)²/4λ, for the mean relaxation energy λ, where the two are within twofold. A capture is inverted if it releases more than the final charge's relaxation energy. Light's energies are vertical ones, between the level and that band's edge. They're given where they lie in the gap and both charges keep the carrier on the defect, and don't show that it glows. A width is at half height, for a Gaussian. It takes one vibration along the line for all those in the cell, and so is narrower than they would give wherever soft and stiff ones both take part. A cross-section is for direct capture by many phonons alone, into one final structure, and is the coefficient over √(3kT/m), with the density-of-states mass. It leaves out capture through excited or hydrogen-like states, other vibrations, Auger capture and light, so a real one can be far larger. The carrier is taken to be in its band, though many oxides trap holes by themselves. A host's atom between the sites, with an empty site beside it, has sometimes just swung aside by about 1 Å, with its bonds whole. A small v is a vacancy.", "notes_with_values_in_HSE06_unless_they_name_another_method": ["In this host HSE06 traps a hole with no defect, about 0.24 eV from its band's edge. So a defect binds one only by as much as its level is deeper than that.", "Some of these results are doubtful; see the notes after them."], "band_gap_eV": {"HSE06": 4.21, "DD-r²SCAN": 5.54, "HISS": 5.39, "r²SCAN": 3.02}, "level_above_valence_band_eV": {"HSE06": 1.18, "DD-r²SCAN": 2.0, "HISS": 1.83, "r²SCAN": 0.45}, "distance_between_the_minima_u½Å": {"HSE06": 2.62, "DD-r²SCAN": 2.7, "HISS": 2.76, "r²SCAN": 1.49}, "longest_move_of_an_atom_Å": {"HSE06": 0.2, "DD-r²SCAN": 0.21, "HISS": 0.22, "r²SCAN": 0.12}, "part_of_each_relaxation_energy_from_ions_beyond_the_cell_eV": 0.3, "states": [{"charge": 0, "net_spin_μB": 1, "structure_in_HSE06": "One Sn lies on a 6-fold site of Ga, with 6 O at 1.96 to 2.14 Å. One Li lies on a 6-fold site of Ga, with 6 O at 1.97 to 2.17 Å. Those two atoms are 2.97 Å apart.", "relaxation_is_a_rough_one_from_an_extended_curve_in": "r²SCAN", "relaxation_energy_eV": {"HSE06": 0.99, "DD-r²SCAN": 1.31, "HISS": 1.41, "r²SCAN": 0.51}, "phonon_energy_meV": {"HSE06": 32, "DD-r²SCAN": 34, "HISS": 34, "r²SCAN": 30}, "Huang_Rhys_factor": {"HSE06": 25.0, "DD-r²SCAN": 34.0, "HISS": 36.0, "r²SCAN": 11.0}}, {"charge": -1, "net_spin_μB": 0, "structure_in_HSE06": "One Sn lies on a 6-fold site of Ga, with 6 O at 1.96 to 2.15 Å. One Li lies on a 6-fold site of Ga, with 6 O at 1.96 to 2.35 Å. Those two atoms are 3.08 Å apart.", "relaxation_energy_eV": {"HSE06": 1.35, "DD-r²SCAN": 1.46, "HISS": 1.53, "r²SCAN": 0.68}, "phonon_energy_meV": {"HSE06": 38, "DD-r²SCAN": 39, "HISS": 40, "r²SCAN": 38}, "Huang_Rhys_factor": {"HSE06": 31.0, "DD-r²SCAN": 34.0, "HISS": 35.0, "r²SCAN": 14.0}}], "electron_capture": {"reaction": "Li_Ga–Sn_Ga(0) + e⁻ → Li_Ga–Sn_Ga(-1)", "centre": "neutral", "energy_released_eV": {"HSE06": 3.03, "DD-r²SCAN": 3.55, "HISS": 3.56, "r²SCAN": 2.57}, "Marcus's_barrier_eV": {"HSE06": 0.74, "DD-r²SCAN": 0.84, "HISS": 0.74, "r²SCAN": 1.65}, "emitted_light_eV": {"HSE06": 1.68, "DD-r²SCAN": 2.08, "HISS": 2.03, "r²SCAN": 1.89}, "its_width_at_0_K_eV": {"HSE06": 0.58, "DD-r²SCAN": 0.6, "HISS": 0.61, "r²SCAN": 0.48}, "absorbed_light_that_frees_the_carrier_eV": {"HSE06": 4.01, "DD-r²SCAN": 4.86, "HISS": 4.97}, "direct_multiphonon_cross_section_at_300_K_cm²": {"HSE06": 1.3e-22, "DD-r²SCAN": "under 1e-24", "HISS": 1.7e-24, "r²SCAN": "under 1e-24"}, "in_HSE06": {"coupling_eV_per_u½Å": 0.0055, "coupling_taken_at": "Li_Ga–Sn_Ga(0)", "Sommerfeld_factor_at_300_K": 1.0, "coefficient_at_300_K_cm³_per_s": 3e-15, "cross_section_cm²": {"150 K": 8.6e-24, "450 K": 1.5e-21}, "its_activation_energy_near_300_K_eV": 0.14}}, "hole_capture": {"reaction": "Li_Ga–Sn_Ga(-1) + h⁺ → Li_Ga–Sn_Ga(0)", "centre": "attractive", "energy_released_eV": {"HSE06": 1.18, "DD-r²SCAN": 2.0, "HISS": 1.83, "r²SCAN": 0.45}, "barrier_rests_on_an_extended_curve_in": "HSE06, DD-r²SCAN, HISS and r²SCAN", "barrier_on_the_curves_eV": {"HSE06": 0.0, "HISS": 0.04, "r²SCAN": 0.0}, "Marcus's_barrier_eV": {"HSE06": 0.0, "DD-r²SCAN": 0.07, "HISS": 0.02, "r²SCAN": 0.01}, "emitted_light_eV": {"HSE06": 0.19, "DD-r²SCAN": 0.68, "HISS": 0.42}, "its_width_at_0_K_eV": {"DD-r²SCAN": 0.51}, "absorbed_light_that_frees_the_carrier_eV": {"HSE06": 2.53, "DD-r²SCAN": 3.46, "HISS": 3.36, "r²SCAN": 1.13}, "doubts_on_the_cross_section": "A value over 1.1e-14 cm² passes what s-wave scattering allows at 300 K, so it only shows that the capture is very fast.", "direct_multiphonon_cross_section_at_300_K_cm²": {"HSE06": 8.9e-13, "DD-r²SCAN": 4.6e-14, "HISS": 3.6e-13, "r²SCAN": 3.9e-13}, "its_range_among_the_hybrids_in_decades": 1.3, "in_HSE06": {"coupling_eV_per_u½Å": 0.033, "coupling_taken_at": "Li_Ga–Sn_Ga(0)", "Sommerfeld_factor_at_300_K": 28.0, "coefficient_at_300_K_cm³_per_s": 5.4e-06, "cross_section_cm²": {"150 K": 1.9e-12, "450 K": 5.5e-13}, "its_activation_energy_near_300_K_eV": -0.03}}, "agreement_between_methods": {"the_level_lies": {"in the gap's lower half": "HSE06, DD-r²SCAN, HISS and r²SCAN"}, "the_lower_barrier_on_the_curves_is": {"the hole's": "HSE06, DD-r²SCAN, HISS and r²SCAN"}, "the_electron's_capture_is": {"inverted": "HSE06, DD-r²SCAN, HISS and r²SCAN"}, "the_hole's_capture_is": {"inverted": "HSE06, DD-r²SCAN and HISS", "not inverted": "r²SCAN"}, "range_of_λ_among_the_hybrids_as_percent_of_its_mean": 22}, "atoms_in_HSE06": {"orbital_that_takes_the_carrier": "By Löwdin's projections at x = 0.5 and one k-point, which can make like atoms differ, it has 73% on O9 (mostly p) and 6% on O2 (mostly p), and 2% on the half of the atoms that is furthest from the defect.", "bonds_and_near_distances_that_change_most_Å_from_0_to_-1": ["O5–Li1 2.129 → 2.351", "O9–Ga1 2.054 → 1.865", "O9–Li1 2.142 → 1.963", "Ga1–O12 2.010 → 2.168", "Ga2–O9 1.897 → 1.782", "O11–Ga3 2.092 → 2.027"], "columns": "atom | place at x = 0, in Å from the defect's middle | move to x = 1, in Å | moments at x = 0 and 1, in μB | Bader charges likewise", "nearest_atoms": ["Sn1 | 0.00 1.49 -0.04 | 0.00 -0.02 0.00 | 0.00 0.00 | 2.61 2.61", "Li1 | 0.00 -1.49 0.04 | 0.02 -0.13 -0.16 | 0.01 0.00 | 0.90 0.90", "O1 | 0.46 0.04 -1.28 | 0.01 0.00 -0.02 | 0.00 0.00 | -1.34 -1.34", "O2 | -1.92 -1.53 -0.43 | -0.03 0.03 0.02 | 0.03 0.00 | -1.33 -1.34", "O3 | -2.00 1.52 -0.40 | 0.00 0.00 0.00 | 0.00 0.00 | -1.34 -1.34", "O4 | 0.32 3.11 -1.23 | -0.01 -0.01 0.00 | 0.00 0.00 | -1.34 -1.34", "O5 | -0.14 0.10 1.46 | 0.00 0.02 0.01 | 0.00 0.00 | -1.35 -1.34", "O6 | 1.96 -1.51 0.73 | 0.00 0.01 0.02 | 0.00 0.00 | -1.36 -1.35", "O7 | 1.96 1.57 0.64 | 0.00 0.00 0.00 | 0.00 0.00 | -1.35 -1.35", "O8 | -0.17 3.08 1.37 | 0.01 -0.01 -0.01 | 0.00 0.00 | -1.35 -1.35", "O9 | 0.35 -3.12 -1.29 | 0.12 -0.02 0.04 | 0.84 0.00 | -0.77 -1.36", "O10 | -0.15 -3.17 1.40 | 0.01 -0.01 0.02 | 0.01 0.00 | -1.35 -1.35", "Ga1 | -0.03 -4.61 0.08 | 0.04 0.11 -0.13 | 0.01 0.00 | 2.05 2.05", "Ga2 | -0.17 -3.04 -3.12 | 0.07 0.00 0.18 | 0.02 0.00 | 1.98 1.96", "O11 | 1.89 -4.57 0.62 | 0.02 -0.03 0.04 | 0.01 0.00 | -1.35 -1.35", "O12 | -0.17 -6.12 1.40 | 0.01 0.00 -0.02 | 0.00 0.00 | -1.35 -1.35", "Ga3 | 1.74 -6.08 2.07 | -0.01 0.01 -0.02 | 0.00 0.00 | 2.05 2.05"]}, "curves_in_HSE06": {"columns": "x | Q in u½Å | the cell's energy in eV above its own minimum, of Li_Ga–Sn_Ga(0) | of Li_Ga–Sn_Ga(-1). Brackets mark a point that the curve leaves out, as one charge's electrons are changing their state there or before it, and a dash one that wasn't obtained.", "points": ["-1.72 | -4.52 | 2.615 | 6.637", "-1.27 | -3.33 | 1.405 | 4.793", "-0.83 | -2.19 | 0.600 | 3.246", "-0.41 | -1.07 | 0.143 | 1.993", "0.00 | 0.00 | 0.000 | 1.053", "0.25 | 0.66 | 0.054 | 0.610", "0.50 | 1.31 | 0.210 | 0.279", "0.75 | 1.97 | 0.444 | 0.072", "1.00 | 2.62 | (0.691) | 0.000", "1.35 | 3.55 | (1.032) | 0.154", "1.69 | 4.43 | (1.556) | 0.617", "2.02 | 5.30 | – | 1.419", "2.35 | 6.18 | – | 2.620"]}, "host_crystal": {"primitive_cell_Å": ["0.0000 3.0398 0.0000", "-1.3888 0.0000 5.6410", "6.1283 -1.5199 0.0022"], "supercell_matrix": [[-2, -2, -1], [-4, 1, 0], [1, -1, -2]], "nearest_image_Å": 12.6, "means_over_directions_in_r²SCAN": {"optical_permittivity": 3.78, "static_permittivity": 11.0, "mean_longitudinal_optical_phonon_meV": 80}, "masses_of_one_band_and_valley_in_HSE06": {"electron": {"density_of_states": 0.27, "harmonic_mean": 0.27}, "hole": {"density_of_states": 3.7, "harmonic_mean": 3.6}}}, "notes_on_the_results": {"notes_with_values_in_HSE06_unless_they_name_another_method": ["In HSE06 the carrier changes its orbital on the defect between the minima. The curves keep to one orbital, so barriers beyond that change are less sure."]}, "run_times": ["HSE06 relaxation and search for lower electronic states in our DFT code, 3 runs (170 atoms): 20 to 35 s each on one H100.", "HSE06 in our DFT code: both charges' relaxations, the points of both curves, and the searches for lower electronic states (170 atoms): 272 s on one H100.", "HSE06 relaxation of the perfect supercell, and band edges in the primitive cell, in our DFT code (170 atoms): 19 s on one H200.", "HSE06 electron–phonon couplings with the band edges in our DFT code (170 atoms): 194 s on one H100.", "DD-r²SCAN in our DFT code: both charges' relaxations, the points of both curves, and the searches for lower electronic states (170 atoms): 277 s on one H100.", "DD-r²SCAN relaxation of the perfect supercell, and band edges in the primitive cell, in our DFT code (170 atoms): 17 s on one H200.", "HISS in our DFT code: both charges' relaxations, the points of both curves, and the searches for lower electronic states (170 atoms): 363 s on one H100.", "HISS relaxation of the perfect supercell, and band edges in the primitive cell, in our DFT code (170 atoms): 51 s on one H200.", "r²SCAN in our DFT code: both charges' relaxations, the points of both curves, and the searches for lower electronic states (170 atoms): 917 s on 32 vCPUs (Intel Xeon 6975P-C).", "r²SCAN relaxation of the perfect supercell, and band edges in the primitive cell, in our DFT code (170 atoms): 20 s on 32 vCPUs (AMD EPYC)."]}